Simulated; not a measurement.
{"formula": "PrNiGe2", "space_group": "Cmcm", "property": "surface energy and work function", "of": {"face": "(1 3 1)", "termination": "Ni, with Ge at 0.47 Å beneath it as cut"}, "method": {"name": "r²SCAN on a slab", "program": "our DFT code", "known_error": "In our r²SCAN tests, work functions were 0.2 eV too low on average and up to 0.7 (37 faces of 16 crystals), and five elements' mean surface energies within 21% of measurement; compounds' are untested."}, "notes": ["The slab has no spin, so any moment that Ni would take up at the face is left out.", "The surface stress is rough: in our test on one face of a metal, it went from 0.8 to 1.9 N/m with the mesh and the thickness.", "The cut breaks 17.5 Pr–Ge (3.18 to 3.31 Å), 7.0 Ni–Ge (2.39 to 2.41 Å), 7.0 Pr–Ni (3.25 Å) and 1.8 Ge–Ge (2.56 Å) bonds per nm², for the two new faces together.", "The slab is bare and stoichiometric. A learned potential (PET-OMat) chose its cut and starting positions, from which r²SCAN relaxed it. A reconstruction may have been missed, and no other thickness was tried.", "The remaining notes are on the crystal's structure and ground state.", "Pr is calculated as trivalent, with its 4f electrons held in the core, so their moment and levels are left out. Its PAW file is pslibrary's, regenerated with an added f projector that was set by agreement with VASP."], "structure": {"cell": {"a": 4.27, "b": 16.732, "c": 4.214}, "sites": [["Pr", "4c", 0, 0.1083, 0.25], ["Ni", "4c", 0, 0.3172, 0.25], ["Ge", "4c", 0, 0.4568, 0.25], ["Ge", "4c", 0, 0.7497, 0.25]], "relaxed_in": "r²SCAN", "starting_structure": "a calculated one from the Materials Project", "slab": {"atoms": 32, "thickness_A": 10.6, "surface_cell": {"a": 6.0, "b": 9.61, "gamma": 81.4}}}, "values": {"surface_energy_J_per_m2": 1.13, "work_function_eV": 3.86, "tensile_surface_stress_averaged_over_directions_N_per_m": 1.0, "outer_atoms_move_out_from_slab_middle_A": {"Ni": -0.47}}, "ground_state": {"method": "r²SCAN", "program": "our DFT code", "energy_above_hull_meV_per_atom": 0, "magnetic_order_without_4f_moments": "none"}, "run_times": {"this_property": ["The learned potential PET-OMat, first guess at the structure, which DFT may not use (8 atoms): 8 s on 4 vCPUs (Intel Xeon).", "The learned potential PET-OMat, screening and relaxations of candidate slabs, 3 runs (at most 112 atoms): from 20 s (1 face) to 2.4 min (13 faces) on 16 vCPUs, summing to 3.2 min.", "Our DFT code, r²SCAN relaxation in a fixed cell, 3 runs (cell with vacuum): from 17 s (16 atoms, 81 k-points, 5 steps) to 67 s (32 atoms, 28 k-points, 6 steps) on 16 vCPUs (AMD EPYC), summing to 2.0 min.", "Our DFT code, r²SCAN single point, 6 runs: from 15 s (16 atoms, 169 k-points, cell with vacuum) to 63 s (32 atoms, 60 k-points, cell with vacuum) on 16 vCPUs (AMD EPYC), summing to 3.2 min.", "Together these used 2.2 vCPU-hours.", "These runs were for 3 cuts of its faces together."]}}